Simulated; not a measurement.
{"formula": "HfO2", "space_group": "Pca2_1", "property": "point defect", "of": {"defect": "Ce on Hf's site"}, "method": {"name": "r²SCAN supercell at one k-point, searched from several starting structures in PBEsol, relaxed in VASP, given its energies by single points in our DFT code, corrected for its size, and set against HSE06's band edges, with VASP's changes of energy in a larger supercell of 192 atoms", "program": "VASP 6.6.1 for the supercells' structures, with our DFT code for their energies, our DFT code for the band edges and the permittivity, and pydefect 0.10.1 for the correction", "known_error": "Levels of a 4f shell weren't checked against measurement, but in r²SCAN Eu's lay 1.1 and 2.9 eV nearer the valence band, in two crystals, than an empirical model of spectra puts them; formation energies were 0.5 eV off for Schottky and Frenkel pairs, nearly all in halides, and a like calculation of neutral oxygen vacancies was 0.8 eV off; those tests had no larger supercell. All those tests but the oxygen vacancies' had VASP's energies for the supercells, and not our DFT code's. The cells weren't relaxed again in our DFT code, which would usually change the energies only slightly. A capture's relaxation and emission peak are more sensitive to that."}, "notes": ["Those differ slightly, which adds to the error of any difference between the runs, and can by itself fail a check.", "Charges from +2 to −2 were calculated, in a supercell of 96 atoms whose images lie 10.5 Å apart. There, at one mean-value k-point, away from Γ, VASP relaxed 43 defect structures with PBEsol, and then, with r²SCAN, the best at each charge that the defect held. A relaxation stops, often at its first step in the second functional, once it is predicted to gain under 4 meV more in the first or 8 meV in the second, and that gain is counted. One that runs out of steps may have up to 50 meV left. The size correction (after Kumagai and Oba) uses a static permittivity of 19 to 24 by axis.", "Where Ce has a partly filled d or f shell, its levels are less sure, since r²SCAN misplaces such a shell. Spin–orbit coupling is left out, though it is strong in the f shell of Ce.", "The remaining notes are on the crystal's structure and ground state.", "The gap in r²SCAN is typically 20 to 30% too narrow, by our tests."], "caution": "Some of these results are doubtful; see the notes after them.", "values": {"host_band_gap_eV": 6.08, "stable_charges": [0, -1], "further_charges_may_be_stable": true, "transition_levels": [{"charges": "0/-1", "above_valence_band_eV": 3.79, "below_conduction_band_eV": 2.3}], "formation_energy_with_fermi_level_at_valence_band_top_eV": {"0": 0.75, "-1": 4.54}, "formation_energy_with_fermi_level_in_mid_gap_eV": 0.75, "growth_for_these_energies": {"favours_the_defect": "most", "chemical_potentials_from_elements_at_0_K_eV": {"Ce": -8.95, "Hf": -9.14}, "in_equilibrium_with": ["solid CeO₂ from the Materials Project"]}, "unpaired_electrons": {"0": 0, "-1": 1}, "capture_of_a_carrier": {"charge_before": -1, "captures": "hole", "zero_phonon_line_eV": 3.79, "relaxation_energy_eV": null, "mean_phonon_energy_meV": null, "huang_rhys_factor": null, "classical_barrier_to_nonradiative_capture_eV": null, "emission_peak_if_radiative_eV": null, "emission_width_at_300_K_eV": null}}, "structure": {"cell": {"a": 5.247, "b": 5.031, "c": 5.06}, "sites": [["Hf", "4a", 0.0325, 0.233, 0], ["O", "4a", 0.133, 0.43, 0.3602], ["O", "4a", 0.2321, 0.9611, 0.7499]], "relaxed_in": "r²SCAN", "starting_structure": "a calculated one from the Materials Project"}, "ground_state": {"method": "r²SCAN", "program": "our DFT code", "energy_above_hull_meV_per_atom": 20, "magnetic_order": "none"}, "notes_on_the_results": {"notes": ["Aligned by the mean electrostatic potential, HSE06's valence-band top lies 0.71 eV below r²SCAN's, and its conduction-band bottom 0.47 eV above r²SCAN's, whose gap is 4.90 eV with the supercell's settings. These values leave out spin–orbit coupling, which narrows the ground state's gap by 0.05 eV. Unless it is said below, a deep level stays put while those edges move, so its depth changes by that edge's shift.", "The formation energies and levels are from single points in our DFT code with r²SCAN, at the same k-point, on the structures that VASP relaxed: the perfect cell's and the defect's at charges of +2, 0, −1 and −2, and also as the trapped hole distorts it. The elements' energies are our DFT code's too, as the chemical potentials are. The structures, the spins, the orbitals that decide which states count, the changes in the larger supercell and the relaxation that follows a capture are VASP's. So are r²SCAN's own gap and band edges above, and the energy by which the perfect crystal traps a carrier, which therefore compares only roughly with the energies here.", "With r²SCAN, VASP also relaxed the states that are stable or nearly so in a larger supercell, of 192 atoms whose images lie 14.3 Å apart, and corrected them likewise. That changed their energies by +0.02 eV at +2, +0.03 eV at +1 with the hole trapped, −0.01 eV at 0, −0.04 eV at −1 and −0.08 eV at −2. The results include those changes, while the structures, the relaxation that follows a capture and any other state's energy are the first cell's. Counting from the valence-band top, the first cell alone gave (+1/0) at 0.63 eV; (0/−1) at 3.81 eV; (−1/−2) at 5.85 eV. Not all of that is settled.", "At a charge of 0, it has 7 O at 2.12 to 2.39 Å, where Hf had 7 O at 2.03 to 2.24 Å. At a charge of −1, with one unpaired electron and 94% of the atoms' spin on one Ce, it has 7 O at 2.21 to 2.44 Å, where Hf had 7 O at 2.03 to 2.24 Å. At a charge of −2, with two unpaired electrons and 60% of the atoms' spin on one Ce, it has 7 O at 2.21 to 2.48 Å, where Hf had 7 O at 2.03 to 2.24 Å. At a charge of +1 the defect has the localised hole. 65% of its orbital is on one O, with 16% in all on two more O nearby. The first O's 3 bonds to Hf, of 2.04 to 2.14 Å, lengthen by between 0.10 and 0.13 Å.", "At a charge of +2 it or the atoms near it can rearrange, but the best such structure that was found misses being stable by 0.13 eV where it comes nearest: it has 7 O at 2.09 to 2.39 Å, where Hf had 7 O at 2.03 to 2.24 Å, and lies 0.3 Å off the site, and one O atom has moved 1.0 Å off its site.", "At a charge of −1 the defect can capture a hole from the valence-band top, which frees 3.79 eV. The energy that the atoms then give to phonons is too sensitive to the small forces that were left on the initial structure, so it isn't given, and nor is what follows from it. Any error in HSE06's gap passes into these energies. Transitions within Ce's own d or f shells weren't calculated. The hole is taken from its band's edge, though by this method it first traps itself in this crystal, by 0.56 eV, which would lower the zero-phonon line by as much.", "At a charge of −2, but for the move of the conduction-band bottom to HSE06's, electrons are bound hardly more deeply than in the perfect crystal, if at all, and may lie on the host. So that charge isn't counted. A hole traps itself beside it by 0.60 eV, and in the perfect crystal by 0.56 eV, both by VASP, so the defect hardly binds it, and the energy and levels at a charge of +1 aren't counted. Whether a charge more negative than −1 is stable isn't known, since that turns on an energy that this method can't give.", "These numbers aren't settled, and are only for information. With the Fermi level at the valence-band top, the formation energy came out at 0.29 eV at a charge of +2, 0.17 eV at +1 and 10.35 eV at −2. A localised carrier's energy is from an orbital of the distorted cell without it, and moves with its band edge from r²SCAN to HSE06. Counted from the valence-band top, the runs put the level (+1/0) at 0.58 eV and the level (−1/−2) at 5.81 eV.", "O₂ is taken as no richer than at 1000 K and 1 bar, and all else is at 0 K. With the Fermi level less than 1.55 eV below the conduction-band bottom its energy is below zero, so it would form until it had pushed the Fermi level back.", "Each charge's spin was chosen in PBEsol, at a k-point that splits degenerate levels, so a higher one may be the true one. An electron that might trap itself beside it wasn't sought. Only the nearest neighbours are listed, so longer bonds may be left out. HSE06 often makes so wide a gap too narrow, by a few tenths of an eV or, in the widest, by over 2 eV, so levels may lie further from one edge or both than is given, and one just inside the true gap may be missed. The edges' error also passes into the formation energies of charged states, and of those with a shallow or localised carrier.", "The remaining notes are on the crystal's structure and ground state.", "The crystal lies 20 meV per atom above another structure of this formula, a measured one (COD 1528988) in space group P2_1/c."]}, "run_times": {"this_property": ["Our DFT code, r²SCAN single point (12 atoms, 96 k-points): 13 s on 4 vCPUs (AMD EPYC).", "Our DFT code, HSE06 single point with band energies (12 atoms, 36 k-points, bands at 10 k-points): 60 s on 16 vCPUs (AMD EPYC).", "Our DFT code, r²SCAN single point with band energies (12 atoms, 128 k-points, bands at 4 k-points): 17 s on 4 vCPUs (AMD EPYC).", "Our DFT code, r²SCAN DFPT Γ-point phonons, permittivity and Born charges with their ground state (12 atoms, 96 k-points, further k-points of its own for the field's response): 32 s on 16 vCPUs (AMD EPYC).", "pydefect, finite-size charge corrections, 56 runs: 2 to 5 s each on 4 vCPUs, summing to 2.9 min.", "Our DFT code, r²SCAN single point, 6 runs (96 atoms, 1 k-point): from 97 s to 43 min (spin-polarised, charged cell) on 4 vCPUs (Intel Xeon), summing to 72 min.", "Our DFT code, r²SCAN single point with band energies (12 atoms, 128 k-points, bands at 18 k-points): 30 s on 4 vCPUs (Intel Xeon).", "Its runs, timed or not, include those on the perfect crystal, and any on an element, but not those behind its hull of competing phases."]}}